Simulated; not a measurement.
{"formula": "Ir2ZnIn4", "space_group": "R-3m", "property": "orbital make-up of the electronic states", "method": {"name": "r²SCAN, with Löwdin's projections of the states", "program": "our DFT code", "known_error": "In our tests on 61 crystals, our DFT code and VASP agreed within 0.05 eV on a centre and 1 point on a share nine times in ten, but another choice of orbitals often changes a share by 10 to 60% of itself, and typically moves a centre by 0.1 eV, or by 0.3 for an early metal's d and 0.7 for a metal's p."}, "notes": ["Our DFT code projects the states on free atoms' orbitals, made orthogonal by Löwdin's method, and our own script averages over energy, so counts and shares are approximate.", "A shell's centre is the mean energy of the middle 80% of its filled states, over all its element's atoms, and its marks are the means around their 10% and 90% points. Its count includes its share of the bonds, so a formally empty shell has one too.", "In our tests against measurement (in arXiv:1505.05245 and arXiv:2007.11150), r²SCAN put the d states of Zn and Cd 1.6 to 3.2 eV too high.", "Energies are from the Fermi level, and states are counted down to −12 eV, or −17 for Zn 3d, In 5s and In 5p. A shell may have gaps between its marks, so its centre is a mean and needn't be a level. Weight in a distant band can pull a mark far out, and the centre too.", "Densities of states are of both spins, and are converged to about 5%, except beside narrow peaks and in dips. Those at the Fermi level are averaged over about 0.1 eV, so beside a steep edge they take in its tail.", "The rest of the states lies in shells that aren't named, such as most elements' outer s, or in no orbital, as between the atoms. Most metals' empty p shells aren't projected on, so their neighbours' counts and shares take in part of that weight.", "These states are calculated without spin–orbit coupling, which would split In 5p and Ir 5d."], "structure": {"cell": {"a": 4.471, "c": 26.351}, "sites": [["Ir", "6c", 0, 0, 0.0934], ["Zn", "3a", 0, 0, 0], ["In", "6c", 0, 0, 0.1995], ["In", "6c", 0, 0, 0.3973]], "relaxed_in": "r²SCAN", "starting_structure": "a calculated one from the Alexandria database"}, "values": {"filled_shells": {"Ir 5d": {"electrons_per_atom": 8.3, "centre_eV": -2.52, "lower_mark_eV": -4.4, "upper_mark_eV": -1.3}, "Zn 3d": {"electrons_per_atom": 10.0, "centre_eV": -7.26, "lower_mark_eV": -7.5, "upper_mark_eV": -7.0}, "In 5s": {"electrons_per_atom": 1.2, "centre_eV": -5.8, "lower_mark_eV": -8.6, "upper_mark_eV": -2.0}, "In 5p": {"electrons_per_atom": 1.9, "centre_eV": -3.54, "lower_mark_eV": -7.4, "upper_mark_eV": -0.6}}, "states_at_the_fermi_level_per_eV_per_atom": 0.43, "mean_states_per_eV_per_atom_in_ranges_from_the_fermi_level": {"−1.5 to 0 eV": 0.41, "−0.3 to 0 eV": 0.4, "0 to 0.3 eV": 0.48, "0 to 1.5 eV": 0.42}, "shares_at_the_fermi_level_percent": {"In 5p": 48, "Ir 5d": 33, "In 5s": 9, "the rest": 9}, "states_at_the_fermi_level_per_eV_per_atom_of_its_element": {"Ir 5d": 0.5, "Zn 3d": 0.01, "In 5s": 0.069, "In 5p": 0.37}}, "ground_state": {"method": "r²SCAN", "program": "our DFT code", "energy_above_hull_meV_per_atom": 74, "magnetic_order": "none"}, "notes_on_the_results": {"notes": ["Within 1.5 eV of the Fermi level the density of states, per eV and atom and averaged over about 0.1 eV, is highest (0.62) at the lower end of that range. Within 1.5 eV of the Fermi level it is lowest (0.30) at the upper end of that range."]}, "run_times": {"this_property": ["Our DFT code, r²SCAN single point with density of states (7 atoms, 9×9×9 k-mesh, 17×17×17 k-mesh for the density of states): 24 s on 16 vCPUs (AMD EPYC)."]}}